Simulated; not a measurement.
{"formula": "CaTiSiO5", "space_group": "C2/c", "property": "relaxed structure and ground state", "method": {"name": "r²SCAN0", "program": "dft", "in_general": "The crystal is relaxed with density functional theory in a plane-wave PAW code, using r²SCAN0, a hybrid of r²SCAN with a quarter of exact exchange, with spin. DFT starts from a learned potential's guess (PET-MAD or PET-OMat) where that lies near the starting structure, and from the starting structure too where the guess goes far. A few collinear magnetic orders are tried wherever a moment survives, and the relaxation keeps the starting symmetry unless such an order lowers it. All this is at 0 K, for perfectly ordered crystals, without zero-point energy, spin–orbit coupling, a Hubbard U or long-range dispersion forces. Here r²SCAN relaxes each crystal first and searches its magnetic orders. r²SCAN0 then relaxes it again on a coarser k-mesh, and its energy is corrected to the usual mesh by the change that r²SCAN shows between the two. In HSE06, where we tested it, that leaves an error of about 2 meV per atom in an insulator, and up to 20 in a metal. Where both functionals give a crystal no moments and a gap of over 0.15 eV, and r²SCAN shows that the coarser mesh displaces its structure, that is corrected in the same way."}, "structure": {"cell": {"a": 6.543, "b": 8.651, "c": 6.995, "beta": 113.81}, "sites": [["Ca", "4e", 0, 0.3295, 0.25], ["Ti", "4a", 0, 0, 0], ["Si", "4e", 0, 0.681, 0.25], ["O", "4e", 0, 0.0696, 0.25], ["O", "8f", 0.1, 0.2121, 0.6164], ["O", "8f", 0.1859, 0.435, 0.9092]], "relaxed_in": "r²SCAN0", "starting_structure": "a calculated one from the Materials Project", "before_relaxation": {"space_group": "C2/c", "cell": {"a": 6.637, "b": 8.791, "c": 7.118, "beta": 113.81}, "sites": [["Ca", "4e", 0, 0.3293, 0.25], ["Ti", "4a", 0, 0, 0], ["Si", "4e", 0, 0.6809, 0.25], ["O", "4e", 0, 0.0692, 0.25], ["O", "8f", 0.1004, 0.2129, 0.6161], ["O", "8f", 0.1856, 0.4358, 0.9088]]}}, "values": {"volume_Å3_per_atom": 11.32, "density_g_per_cm3": 3.59, "band_gap_eV": 5.87, "least_direct_gap_eV": 5.97, "magnetic_order": "none"}, "measured": ["Measured at 298 K, in space group P2_1/c: a = 6.562 Å, b = 8.714 Å, c = 7.068 Å and β = 113.82° (Taylor and Brown, American Mineralogist 61, 435, 1976; COD 9000509). The relaxed volume is 2.0% smaller. The relaxed crystal is more symmetric than the measured one: its cell's shape differs by strains of up to 0.4%, and its atoms are displaced by up to 0.10 Å. The measured crystal has twice as many atoms in its primitive cell."], "notes_on_the_results": {"notes": ["Relaxed CaTiSiO₅: space group C2/c, 16 atoms in the primitive cell, 11.32 Å³ per atom, 3.59 g/cm³", "Neighbours: Ca has 9 O (7 at 2.25 to 2.58 and 2 at 3.21 Å) and 1 Si at 3.04 Å [2 more O at 3.54 Å]. Ti has 6 O (2 at 1.85, 2 at 1.97 and 2 at 2.01 Å) [TiO₆ octahedron]. Si has 4 O (2 at 1.62 and 2 at 1.63 Å) [SiO₄ tetrahedron, angles 104 to 112°]. O1 has 2 Ti at 1.85 Å (142° apart) and 1 Ca at 2.25 Å. O2 has 1 Si at 1.63 Å, 1 Ti at 2.01 Å (Si–O–Ti 128°) and 2 Ca at 2.42 and 2.58 Å. O3 has 1 Si at 1.62 Å, 1 Ti at 1.97 Å (Si–O–Ti 142°) and 2 Ca at 2.40 and 3.21 Å. The shortest Ti–Si distance is 3.27 Å, Ca–Ti 3.34 Å, Ti–Ti 3.50 Å, Si–Si 3.89 Å and Ca–Ca 3.95 Å.", "Formation energy: −3.393 eV per atom, from fcc Ca (space group Fm-3m), ω-Ti (space group P6/mmm; r²SCAN0 puts this form 25 meV per atom lower than hcp Ti), Si (space group Fd-3m) and O₂ molecules.", "Magnetism: no moments.", "r²SCAN had relaxed the crystal to 11.51 Å³ per atom.", "Band gap (r²SCAN0): 5.87 eV, indirect, from a point near k = (0.39, 0, −0.22) to Γ. The least direct gap is 5.97 eV, at a point near k = (0, 0.25, 0). On this structure r²SCAN's gap is 3.56 eV, and its least direct gap is 3.67 eV. Here k is in the reciprocal axes of the conventional cell."]}, "run_times": {"this_calculation": ["The learned potential PET-MAD, first guess at the structure, which DFT may not use (16 atoms): 13 s on 4 vCPUs (AMD EPYC).", "r²SCAN single point, 2 runs (16 atoms): 11 s (3×3×3 k-mesh) and 40 s (48 k-points, spin-polarised) on 4 vCPUs (Intel Xeon).", "r²SCAN single point, 2 runs (16 atoms, 245 k-points): 5 to 6 s each on 16 vCPUs (AMD EPYC).", "r²SCAN relaxation (16 atoms, 48 k-points, 5 steps): 7 s on 16 vCPUs (AMD EPYC).", "r²SCAN0 relaxation (16 atoms, 3×3×3 k-mesh, 6 steps): 19 s on 16 vCPUs (AMD EPYC).", "r²SCAN single point with band energies (16 atoms, 48 k-points, bands at 109 k-points): 6 s on 16 vCPUs (AMD EPYC).", "r²SCAN single point with band energies, 2 runs (16 atoms, 48 k-points): 22 s (bands at 10 k-points) and 35 s (bands at 34 k-points) on 4 vCPUs (Intel Xeon).", "r²SCAN0 single point with band energies (16 atoms, 30 k-points, bands at 5 k-points): 13 s on 16 vCPUs (AMD EPYC).", "Together these used 23 vCPU-minutes."]}}